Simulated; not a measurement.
{"material": "In₀.₃₁₂₅Al₀.₆₈₇₅N/In₀.₂₅Ga₀.₇₅N on In₀.₃₇₅Ga₀.₆₂₅N(0001)", "family": "junctions of wurtzite nitrides and oxides", "design": {"substrate": "In0.375Ga0.625N", "face": "0001", "first": "In0.3125Al0.6875N", "second": "In0.25Ga0.75N"}, "junction": "In₀.₃₁₂₅Al₀.₆₈₇₅N/In₀.₂₅Ga₀.₇₅N on In₀.₃₇₅Ga₀.₆₂₅N(0001)", "substrate": "In0.375Ga0.625N", "face": "0001", "method": "VASP. Each layer is strained to the substrate's lattice and relaxed in r²SCAN+rVV10. Its band edges are HSE06's, plus the shift that spin–orbit coupling gives the valence edge in r²SCAN. A superlattice of the two, relaxed in r²SCAN, lines them up. An alloy's conduction edge is the centre of its lowest unfolded valley.", "check_against_measurements": {"summary": "Against ten measured wurtzite junctions, all with GaN or ZnO as one side, changes in the barrier for holes were worse than predicting none. That comes from ScAlN on GaN, which missed a second-hand value (Jin et al., 2020, as quoted by Lonergan et al., 2026) by 0.79 eV. Our DFT code gives the same barrier within 0.01, and the cause is unchecked. Scandium was left out of these rules after that was seen. The other nine missed by 0.07 on average, where their measured barriers average only 0.11 and none is over 0.25, so they miss the bar too. Of four barriers for electrons, two came out at about half the measured value, and one at over twice it. Larger barriers are unchecked, and the gaps weren't scored.", "properties": {"barrier for electrons": {"bar": "missed, with only four measured junctions against the six needed, which were 0.18 eV off on barriers that average 0.33", "least_change_taken_as_resolved": "0.35 eV"}, "barrier for holes": {"bar": "missed, with an error in a change of 0.25 eV, or 0.09 without one junction with scandium, where predicting no change has 0.17 and the bar is half of that", "least_change_taken_as_resolved": "0.35 eV"}}, "failed": {"barrier for holes, counting one junction with scandium, which was then left out of the family": "an error in a change of 0.25 eV, against a bar of 0.09 and 0.17 for predicting no change"}}, "limits": "The atoms are at rest and the interfaces abrupt. Each layer is taken as coherent and uniform, whether or not it could be grown so. This method's gaps are mostly too small, by up to about 0.3 eV in cubic III–V compounds, 0.5 in cubic II–VI ones and 0.9 in ZnO, so it can close a narrow gap that is really open. On this polar face the layers' polarisation gives them fields. The barriers are the steps at the interfaces, without those. An alloy's small cell can split its top valence bands without any strain, which lifts its valence edge. The small cell also mixes the valleys, so the conduction edge can lie 0.3 eV above the cell's lowest level, and is then uncertain by about 0.1. The line-up is the mean over two cuts of the alloy's cell, of which the first is shown.", "definition": "A barrier is the step in energy that a carrier meets in passing from the first layer into the second, as the mean of the superlattice's two interfaces. For electrons it is the second layer's conduction edge less the first's, and for holes the first layer's valence edge less the second's.", "barriers_eV": {"HSE06": {"electrons": -0.533, "holes": -0.225}, "HSE06 with spin–orbit coupling": {"electrons": -0.533, "holes": -0.228}}, "alignment_as_calculated": "of type I, with both carriers in the second layer, though its smaller barrier is near enough to zero for the method's error to change the type", "fields_along_0001_in_the_superlattices_layers_MV_per_cm": [3.1, -2.5], "first_layer": {"material": "In0.3125Al0.6875N", "cell": "one special quasirandom structure of 32 atoms", "unstrained_a_by_Vegards_law_A": 3.24, "mean_strain_in_plane_percent": 2.38, "strain_along_growth_axis_percent": -1.07, "mean_tensile_stress_in_plane_GPa": 9.1, "mean_bond_lengths_A": {"Al–N": 1.944, "In–N": 2.134}, "band_gap_eV": {"HSE06": 2.946, "HSE06 with spin–orbit coupling": 2.948}, "HSE06_valleys_above_conduction_edge_eV": {"Γ": [0.0], "U": [2.21, 2.21, 2.23], "M": [2.86, 2.85, 2.91], "K": [3.09]}, "r2SCAN_splitting_of_top_two_valence_bands_by_strain_and_the_cells_low_symmetry_eV": 0.063, "structure_before_relaxing": {"cell_A": [[6.634, 0.0, 0.0], [-3.317, 5.745, 0.0], [0.0, 0.0, 10.258]], "symbols": ["In", "N", "Al", "N", "In", "N", "Al", "N", "In", "N", "Al", "N", "Al", "N", "Al", "N", "Al", "N", "In", "N", "Al", "N", "Al", "N", "In", "N", "Al", "N", "Al", "N", "Al", "N"], "positions_A": [[-0.0, 1.915, 1.282], [-0.0, 1.915, 3.206], [1.658, 0.958, 3.847], [1.658, 0.958, 0.641], [-0.0, 1.915, 6.412], [-0.0, 1.915, 8.335], [1.658, 0.958, 8.976], [1.658, 0.958, 5.77], [-1.658, 4.788, 1.282], [-1.658, 4.788, 3.206], [-0.0, 3.83, 3.847], [-0.0, 3.83, 0.641], [-1.658, 4.788, 6.412], [-1.658, 4.788, 8.335], [-0.0, 3.83, 8.976], [-0.0, 3.83, 5.77], [3.317, 1.915, 1.282], [3.317, 1.915, 3.206], [4.976, 0.958, 3.847], [4.976, 0.958, 0.641], [3.317, 1.915, 6.412], [3.317, 1.915, 8.335], [4.976, 0.958, 8.976], [4.976, 0.958, 5.77], [1.658, 4.788, 1.282], [1.658, 4.788, 3.206], [3.317, 3.83, 3.847], [3.317, 3.83, 0.641], [1.658, 4.788, 6.412], [1.658, 4.788, 8.335], [3.317, 3.83, 8.976], [3.317, 3.83, 5.77]]}, "structure_after_relaxing": {"cell_A": [[6.634, 0.0, 0.0], [-3.317, 5.745, 0.0], [0.0, 0.0, 10.293]], "symbols": ["In", "N", "Al", "N", "In", "N", "Al", "N", "In", "N", "Al", "N", "Al", "N", "Al", "N", "Al", "N", "In", "N", "Al", "N", "Al", "N", "In", "N", "Al", "N", "Al", "N", "Al", "N"], "positions_A": [[0.016, 1.928, 1.211], [0.136, 2.002, 3.418], [1.699, 0.977, 3.889], [1.802, 1.017, 0.532], [0.035, 1.907, 6.411], [0.001, 1.898, 8.556], [1.686, 0.956, 8.945], [1.826, 0.889, 5.783], [-1.683, 4.784, 1.274], [-1.666, 4.782, 3.449], [0.019, 3.852, 3.951], [-0.024, 3.859, 0.447], [-1.638, 4.803, 6.399], [-1.671, 4.799, 8.327], [-0.013, 3.843, 8.898], [0.012, 3.984, 5.842], [3.292, 1.935, 1.196], [3.176, 2.013, 3.147], [4.926, 0.966, 3.852], [4.825, 1.035, 0.563], [3.315, 1.899, 6.459], [3.298, 1.914, 8.346], [4.935, 0.963, 8.939], [4.843, 0.879, 5.989], [1.675, 4.762, 1.21], [1.666, 4.625, 3.371], [3.298, 3.805, 3.931], [3.33, 3.67, 0.477], [1.652, 4.785, 6.462], [1.664, 4.779, 8.377], [3.32, 3.806, 8.882], [3.32, 3.81, 5.863]]}}, "second_layer": {"material": "In0.25Ga0.75N", "cell": "one special quasirandom structure of 32 atoms", "unstrained_a_by_Vegards_law_A": 3.272, "mean_strain_in_plane_percent": 1.38, "strain_along_growth_axis_percent": -0.65, "mean_tensile_stress_in_plane_GPa": 5.1, "mean_bond_lengths_A": {"Ga–N": 1.98, "In–N": 2.126}, "band_gap_eV": {"HSE06": 2.188, "HSE06 with spin–orbit coupling": 2.187}, "HSE06_valleys_above_conduction_edge_eV": {"Γ": [0.0], "U": [2.72, 2.74, 2.74], "M": [3.55, 3.57, 3.58], "K": [4.02]}, "r2SCAN_splitting_of_top_two_valence_bands_by_strain_and_the_cells_low_symmetry_eV": 0.02, "structure_before_relaxing": {"cell_A": [[6.634, 0.0, 0.0], [-3.317, 5.745, 0.0], [0.0, 0.0, 10.541]], "symbols": ["In", "N", "Ga", "N", "Ga", "N", "Ga", "N", "Ga", "N", "In", "N", "Ga", "N", "Ga", "N", "Ga", "N", "Ga", "N", "In", "N", "Ga", "N", "Ga", "N", "Ga", "N", "In", "N", "Ga", "N"], "positions_A": [[-0.0, 1.915, 1.318], [-0.0, 1.915, 3.294], [1.658, 0.958, 3.953], [1.658, 0.958, 0.659], [-0.0, 1.915, 6.588], [-0.0, 1.915, 8.565], [1.658, 0.958, 9.224], [1.658, 0.958, 5.929], [-1.658, 4.788, 1.318], [-1.658, 4.788, 3.294], [-0.0, 3.83, 3.953], [-0.0, 3.83, 0.659], [-1.658, 4.788, 6.588], [-1.658, 4.788, 8.565], [-0.0, 3.83, 9.224], [-0.0, 3.83, 5.929], [3.317, 1.915, 1.318], [3.317, 1.915, 3.294], [4.976, 0.958, 3.953], [4.976, 0.958, 0.659], [3.317, 1.915, 6.588], [3.317, 1.915, 8.565], [4.976, 0.958, 9.224], [4.976, 0.958, 5.929], [1.658, 4.788, 1.318], [1.658, 4.788, 3.294], [3.317, 3.83, 3.953], [3.317, 3.83, 0.659], [1.658, 4.788, 6.588], [1.658, 4.788, 8.565], [3.317, 3.83, 9.224], [3.317, 3.83, 5.929]]}, "structure_after_relaxing": {"cell_A": [[6.634, 0.0, 0.0], [-3.317, 5.745, 0.0], [0.0, 0.0, 10.559]], "symbols": ["In", "N", "Ga", "N", "Ga", "N", "Ga", "N", "Ga", "N", "In", "N", "Ga", "N", "Ga", "N", "Ga", "N", "Ga", "N", "In", "N", "Ga", "N", "Ga", "N", "Ga", "N", "In", "N", "Ga", "N"], "positions_A": [[0.011, 1.907, 1.257], [0.016, 1.815, 3.371], [1.637, 0.933, 3.951], [1.764, 0.901, 0.611], [-0.01, 1.889, 6.62], [-0.009, 1.899, 8.632], [1.67, 0.94, 9.228], [1.563, 0.889, 5.931], [-1.66, 4.81, 1.27], [-1.741, 4.858, 3.218], [-0.015, 3.847, 3.956], [-0.01, 3.947, 0.635], [-1.683, 4.782, 6.616], [-1.686, 4.782, 8.602], [-0.018, 3.844, 9.229], [-0.095, 3.772, 6.095], [3.309, 1.896, 1.312], [3.309, 1.906, 3.311], [5.001, 0.955, 3.91], [4.87, 0.913, 0.655], [3.321, 1.926, 6.561], [3.316, 1.926, 8.71], [4.952, 0.954, 9.276], [5.079, 1.009, 5.855], [1.655, 4.804, 1.272], [1.745, 4.844, 3.242], [3.336, 3.858, 3.857], [3.321, 3.823, 0.709], [1.697, 4.791, 6.619], [1.671, 4.783, 8.756], [3.323, 3.825, 9.308], [3.432, 3.896, 5.806]]}}, "superlattice_before_relaxing": {"cell_A": [[6.634, 0.0, 0.0], [-3.317, 5.745, 0.0], [0.0, 0.0, 31.278]], "symbols": ["In", "N", "Al", "N", "In", "N", "Al", "N", "In", "N", "Al", "N", "Al", "N", "Al", "N", "Al", "N", "In", "N", "Al", "N", "Al", "N", "In", "N", "Al", "N", "Al", "N", "Al", "N", "In", "N", "Al", "N", "In", "N", "Al", "N", "Al", "N", "In", "N", "In", "N", "Al", "N", "In", "N", "Ga", "N", "Ga", "N", "Ga", "N", "Ga", "N", "In", "N", "Ga", "N", "Ga", "N", "Ga", "N", "Ga", "N", "In", "N", "Ga", "N", "Ga", "N", "Ga", "N", "In", "N", "Ga", "N", "In", "N", "Ga", "N", "Ga", "N", "In", "N", "Ga", "N", "Ga", "N", "Ga", "N", "Ga", "N"], "positions_A": [[0.016, 1.928, 1.211], [0.136, 2.002, 3.418], [1.699, 0.977, 3.889], [1.802, 1.017, 0.532], [0.035, 1.907, 6.411], [0.001, 1.898, 8.556], [1.686, 0.956, 8.945], [1.826, 0.889, 5.783], [-1.683, 4.784, 1.274], [-1.666, 4.782, 3.449], [0.019, 3.852, 3.951], [-0.024, 3.859, 0.447], [-1.638, 4.803, 6.399], [-1.671, 4.799, 8.327], [-0.013, 3.843, 8.898], [0.012, 3.984, 5.842], [3.292, 1.935, 1.196], [3.176, 2.013, 3.147], [4.926, 0.966, 3.852], [4.825, 1.035, 0.563], [3.315, 1.899, 6.459], [3.298, 1.914, 8.346], [4.935, 0.963, 8.939], [4.843, 0.879, 5.989], [1.675, 4.762, 1.21], [1.666, 4.625, 3.371], [3.298, 3.805, 3.931], [3.33, 3.67, 0.477], [1.652, 4.785, 6.462], [1.664, 4.779, 8.377], [3.32, 3.806, 8.882], [3.32, 3.81, 5.863], [0.016, 1.928, 11.504], [0.136, 2.002, 13.711], [1.699, 0.977, 14.182], [1.802, 1.017, 10.825], [-1.683, 4.784, 11.566], [-1.666, 4.782, 13.742], [0.019, 3.852, 14.244], [-0.024, 3.859, 10.74], [3.292, 1.935, 11.488], [3.176, 2.013, 13.44], [4.926, 0.966, 14.145], [4.825, 1.035, 10.856], [1.675, 4.762, 11.503], [1.666, 4.625, 13.664], [3.298, 3.805, 14.224], [3.33, 3.67, 10.77], [0.011, 1.907, 16.696], [0.016, 1.815, 18.811], [1.637, 0.933, 19.391], [1.764, 0.901, 16.05], [-0.01, 1.889, 22.059], [-0.009, 1.899, 24.072], [1.67, 0.94, 24.667], [1.563, 0.889, 21.371], [-1.66, 4.81, 16.71], [-1.741, 4.858, 18.657], [-0.015, 3.847, 19.395], [-0.01, 3.947, 16.075], [-1.683, 4.782, 22.056], [-1.686, 4.782, 24.041], [-0.018, 3.844, 24.668], [-0.095, 3.772, 21.534], [3.309, 1.896, 16.751], [3.309, 1.906, 18.75], [5.001, 0.955, 19.349], [4.87, 0.913, 16.094], [3.321, 1.926, 22.001], [3.316, 1.926, 24.149], [4.952, 0.954, 24.716], [5.079, 1.009, 21.294], [1.655, 4.804, 16.711], [1.745, 4.844, 18.682], [3.336, 3.858, 19.297], [3.321, 3.823, 16.148], [1.697, 4.791, 22.059], [1.671, 4.783, 24.196], [3.323, 3.825, 24.747], [3.432, 3.896, 21.246], [0.011, 1.907, 27.255], [0.016, 1.815, 29.37], [1.637, 0.933, 29.949], [1.764, 0.901, 26.609], [-1.66, 4.81, 27.269], [-1.741, 4.858, 29.216], [-0.015, 3.847, 29.954], [-0.01, 3.947, 26.634], [3.309, 1.896, 27.31], [3.309, 1.906, 29.309], [5.001, 0.955, 29.908], [4.87, 0.913, 26.653], [1.655, 4.804, 27.27], [1.745, 4.844, 29.24], [3.336, 3.858, 29.856], [3.321, 3.823, 26.707]]}, "superlattice_after_relaxing": {"cell_A": [[6.634, 0.0, 0.0], [-3.317, 5.745, 0.0], [0.0, 0.0, 31.278]], "symbols": ["In", "N", "Al", "N", "In", "N", "Al", "N", "In", "N", "Al", "N", "Al", "N", "Al", "N", "Al", "N", "In", "N", "Al", "N", "Al", "N", "In", "N", "Al", "N", "Al", "N", "Al", "N", "In", "N", "Al", "N", "In", "N", "Al", "N", "Al", "N", "In", "N", "In", "N", "Al", "N", "In", "N", "Ga", "N", "Ga", "N", "Ga", "N", "Ga", "N", "In", "N", "Ga", "N", "Ga", "N", "Ga", "N", "Ga", "N", "In", "N", "Ga", "N", "Ga", "N", "Ga", "N", "In", "N", "Ga", "N", "In", "N", "Ga", "N", "Ga", "N", "In", "N", "Ga", "N", "Ga", "N", "Ga", "N", "Ga", "N"], "positions_A": [[0.018, 1.888, 1.279], [0.135, 1.991, 3.469], [1.699, 0.973, 3.929], [1.801, 1.008, 0.546], [0.037, 1.91, 6.427], [0.003, 1.903, 8.56], [1.689, 0.96, 8.95], [1.832, 0.891, 5.809], [-1.708, 4.783, 1.32], [-1.674, 4.783, 3.488], [0.019, 3.85, 3.977], [-0.023, 3.836, 0.625], [-1.634, 4.804, 6.42], [-1.668, 4.803, 8.333], [-0.01, 3.849, 8.901], [0.013, 3.986, 5.86], [3.288, 1.925, 1.217], [3.17, 2.013, 3.164], [4.916, 0.967, 3.892], [4.824, 1.023, 0.596], [3.317, 1.901, 6.485], [3.3, 1.919, 8.357], [4.936, 0.968, 8.944], [4.843, 0.881, 6.015], [1.692, 4.759, 1.274], [1.674, 4.627, 3.421], [3.299, 3.804, 3.972], [3.322, 3.658, 0.487], [1.653, 4.786, 6.48], [1.667, 4.783, 8.382], [3.323, 3.811, 8.888], [3.323, 3.807, 5.889], [0.016, 1.934, 11.491], [0.134, 2.015, 13.681], [1.701, 0.998, 14.149], [1.804, 1.023, 10.818], [-1.678, 4.791, 11.556], [-1.664, 4.796, 13.719], [0.021, 3.862, 14.219], [-0.02, 3.866, 10.734], [3.294, 1.943, 11.476], [3.178, 2.027, 13.412], [4.923, 0.985, 14.135], [4.826, 1.042, 10.845], [1.676, 4.771, 11.496], [1.667, 4.643, 13.646], [3.299, 3.813, 14.189], [3.332, 3.68, 10.764], [0.05, 1.918, 16.708], [0.027, 1.821, 18.824], [1.637, 0.934, 19.399], [1.809, 0.929, 16.029], [-0.009, 1.89, 22.041], [-0.011, 1.897, 24.054], [1.662, 0.935, 24.639], [1.563, 0.883, 21.374], [-1.652, 4.824, 16.681], [-1.747, 4.868, 18.642], [-0.025, 3.854, 19.385], [0.017, 3.964, 16.103], [-1.678, 4.78, 22.053], [-1.685, 4.776, 24.033], [-0.021, 3.836, 24.653], [-0.098, 3.771, 21.526], [3.31, 1.919, 16.813], [3.305, 1.919, 18.794], [5.009, 0.959, 19.342], [4.874, 0.922, 16.256], [3.322, 1.921, 21.982], [3.31, 1.919, 24.132], [4.953, 0.947, 24.674], [5.083, 1.008, 21.29], [1.676, 4.796, 16.759], [1.755, 4.835, 18.72], [3.346, 3.865, 19.318], [3.324, 3.814, 16.106], [1.692, 4.788, 22.035], [1.663, 4.775, 24.175], [3.318, 3.82, 24.709], [3.439, 3.897, 21.26], [-0.005, 1.882, 27.237], [-0.011, 1.778, 29.373], [1.674, 0.945, 29.874], [1.75, 0.892, 26.581], [-1.681, 4.801, 27.232], [-1.78, 4.853, 29.186], [-0.016, 3.849, 29.811], [-0.017, 3.932, 26.63], [3.307, 1.889, 27.236], [3.308, 1.899, 29.208], [4.941, 0.95, 29.891], [4.866, 0.902, 26.606], [1.659, 4.803, 27.224], [1.757, 4.852, 29.195], [3.311, 3.811, 29.809], [3.313, 3.817, 26.664]]}, "run_times": ["r²SCAN+rVV10 relaxation of a strained layer in VASP, 2 runs (32 atoms): 1,698 to 2,106 s each on 16 vCPUs (AMD EPYC).", "r²SCAN and HSE06 levels of a strained layer in VASP, 2 runs (32 atoms): 1,905 to 5,288 s each on 16 vCPUs (AMD EPYC).", "r²SCAN levels of a strained layer, without and with spin–orbit coupling, in VASP, 2 runs (32 atoms): 735 to 6,293 s each on 16 vCPUs (AMD EPYC).", "r²SCAN relaxation of the superlattice in VASP, 2 runs (96 atoms): 1,595 to 2,604 s each on 60 vCPUs (AMD EPYC, Intel Xeon)."]}